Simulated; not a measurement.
{"formula": "RbLiCuF6", "space_group": "Imma", "property": "magnetic ground state among collinear orders", "method": {"name": "r²SCAN", "program": "dft", "known_error": "On insulators without a U in our tests, it told rightly whether a magnet has a net moment or is an antiferromagnet in 124 of 135, missed measured ordered moments by 0.4 μB on average, and gave an order to 9 of 22 that really have none. Its competing phases and elements may have used any of our builds. Put on one zero, their energies agreed within 0.13 meV per atom in nine of ten, but about one magnetic run in fifty ended in another state."}, "notes": ["The moments are spins alone, and a site's is that within a sphere whose radius is about 0.4 of its atom's shortest bond."], "caution": "Some of these results are doubtful; see the notes after them.", "structure": {"cell": {"a": 6.676, "b": 7.315, "c": 10.128}, "sites": [["Rb", "4e", 0, 0.25, 0.5999], ["Li", "4c", 0.25, 0.25, 0.25], ["Cu", "4a", 0, 0, 0], ["F", "4e", 0, 0.25, 0.3293], ["F", "4e", 0, 0.25, 0.9416], ["F", "16j", 0.193, 0.0437, 0.1179]], "relaxed_in": "r²SCAN", "starting_structure": "a calculated one from the Alexandria database"}, "values": {"magnetic_order": "antiferromagnetic", "kind_of_order_is_decided_in_this_method": true, "net_moment_μB_per_formula_unit": 0.0, "site_moments_μB": {"Cu": [0.61, -0.61]}, "list_of_orders": [{"order": "the ground state's order (spins opposed in all of the Cu–Cu pairs at 3.68 Å, half at 6.03 Å and all at 6.69 Å)", "energy_meV_per_magnetic_atom": -63}, {"order": "spins opposed in all of the Cu–Cu pairs at 3.68 Å, none at 6.03 Å and none at 6.69 Å", "energy_meV_per_magnetic_atom": -60}, {"order": "spins opposed in all of the Cu–Cu pairs at 3.68 Å, all at 6.03 Å and none at 6.69 Å", "energy_meV_per_magnetic_atom": -60}, {"order": "spins opposed in half of the Cu–Cu pairs at 3.68 Å, half at 6.03 Å and none at 6.69 Å", "energy_meV_per_magnetic_atom": -27}, {"order": "parallel spins", "energy_meV_per_magnetic_atom": 0}]}, "ground_state": {"method": "r²SCAN", "program": "dft", "energy_above_hull_meV_per_atom": 58}, "notes_on_the_results": {"notes": ["By their coarse meshes of k-points, the list's energies can be several meV off.", "Started from a learned potential's guess instead, DFT relaxes the crystal into another form, with space group C2/m and 13.54 Å³ per atom, which is 4 meV per atom lower. That form is antiferromagnetic, with moments of up to 0.57 μB within atomic spheres.", "Spins are opposed in all of the Cu–Cu pairs at 3.66 Å. The pairs that F bridges at over 140° are Cu–F–Cu at 3.66 Å (144°), all opposed.", "This is the lowest state found from 11 collinear starts. The list's distances and energies, per Cu, are from rougher runs with fewer k-points, on the structure relaxed from parallel spins. With the two compared states relaxed and with the full k-points, this state lies 80 meV per Cu below parallel spins. The list leaves out further states, from −22 up.", "Without a U, the gap in r²SCAN of a compound with moments on an open d shell can be several times too narrow."]}}